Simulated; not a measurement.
{"formula": "Cu2HgSiTe2Se2", "space_group": "C2", "property": "refractive index and optical absorption", "method": {"name": "r²SCAN+rVV10 by independent particles, moved to HSE06's gap, without excitons, local fields, phonons or spin–orbit coupling", "program": "dft", "known_error": "In our tests on 54 crystals with direct gaps over 1.2 eV, it missed the refractive index measured below the gap by 3% on average, while Abbe numbers were about a quarter too high, and absorption near the edge was often only half the measured."}, "notes": ["The onsets share the error of HSE06's gap. In our tests on 80 compounds of Cu or Ag, HSE06 missed the measured gap by 0.35 eV on average, and was usually too narrow.", "The remaining notes are on the crystal's structure and ground state.", "The ground state's two gaps alone don't show whether spin–orbit coupling has inverted the bands.", "r²SCAN+rVV10 puts Cu's and Ag's filled d levels too high, so such a compound's gap is typically 0.6 to 1.1 eV too narrow, and can close."], "caution": "Some of these results are doubtful; see the notes after them.", "values": {"refractive_index_at_long_wavelengths": 3.25, "electronic_permittivity": 10.6, "refractive_index_at_589_nm": 3.68, "refractive_index_at_589_nm_by_polarisation": {"nearly perpendicular to the ab plane": 3.63, "along b": 3.66, "at 4° from a": 3.76}, "birefringence_at_long_wavelengths": 0.032, "birefringence_at_589_nm": 0.128, "abbe_number": null, "onset_of_direct_absorption_at_1_per_μm_eV": 0.92, "onset_above_band_gap_eV": 0.08, "onset_of_direct_absorption_at_10_per_μm_eV": 1.91, "direct_absorption_at_589_nm_per_μm": 15, "efficiency_of_an_ideal_solar_cell_0.5_μm_thick_by_direct_absorption_percent": 25.4}, "structure": {"cell": {"a": 12.661, "b": 5.932, "c": 5.909, "beta": 116.7}, "sites": [["Cu", "4c", 0.2499, 0, 0.2774], ["Hg", "2a", 0, 0.507, 0], ["Si", "2b", 0, 0.0332, 0.5], ["Te", "4c", 0.1391, 0.7859, 0.8607], ["Se", "4c", 0.1297, 0.2366, 0.4011]], "relaxed_in": "r²SCAN+rVV10", "starting_structure": "a calculated one from the Open Quantum Materials Database"}, "ground_state": {"method": "r²SCAN+rVV10", "program": "dft", "energy_above_hull_meV_per_atom": 31, "magnetic_order": "none"}, "notes_on_the_results": {"notes": ["Every transition is moved up by 0.61 eV, which makes the least direct gap 0.84 eV, as in HSE06. That is also its band gap.", "The transition across r²SCAN+rVV10's least direct gap, at Γ, is allowed: its Kane energy 2|p|²/m is 1.64 eV, as a mean over polarisations. Another strong transition lies only 0.13 eV higher, and isn't counted.", "Some polarisation reaches 1 per μm at 0.84 eV, and at 1.09 eV all of them do, a spread of 0.25 eV. The first polarisation lies at 53° from c and the last at 26° from a, 90° apart.", "Up to 8 eV, the mean ε₂, smoothed, has peaks of 7.7 at 2.5 eV and 12 at 4.0 eV.", "Light of 589 nm lies above the direct gap, so the index there is the real part of a complex one, which we haven't tested and which can change fast with the wavelength. The mean index doesn't rise from 656 nm to 486, where it is 3.60 and 3.29, so it has no Abbe number.", "Sunlight (AM1.5G) offers 52.5 mA/cm² above the band gap of 0.84 eV, of which a film 500 nm thick on a mirror, with no reflection at its front, absorbs 50.0. With only the radiative loss of a perfect absorber with that gap, a film's efficiency would be 25.4%. That is as uncertain as the absorption near the edge.", "The shift exceeds the gap that it corrects, so the strength of the absorption near the edge is uncertain. If p, d or f levels of Hg and Te form a band edge, spin–orbit coupling mixes them, which can shrink the spread between polarisations.", "Spin–orbit coupling, which is left out, narrows the least direct gap by 0.11 eV, and may move the onsets by as much."]}, "run_times": {"this_property": ["HSE06 single point with band energies, 2 runs (8 atoms, 75 k-points): 26 s (bands at 1 k-point) and 36 s (bands at 5 k-points) on 16 vCPUs.", "HSE06 single point (8 atoms, 75 k-points): 1.7 min on 16 vCPUs (Intel Xeon).", "r²SCAN+rVV10 single point with independent-particle optics, 2 runs (8 atoms, 180 k-points): 54 s (1 k-point for the optics, 11 empty bands) and 18 min (37 empty bands) on 4 vCPUs (AMD EPYC).", "Together these used 2.0 vCPU-hours."]}}